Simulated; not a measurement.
{"formula": "Hf2ZrNiPd3As4", "space_group": "Pm", "property": "band gap", "method": {"name": "HSE06, without phonons or spin–orbit coupling, but for the values that name the coupling", "program": "dft", "known_error": "In our tests HSE06 closed several narrow gaps, of up to 0.3 eV, and an optical one of 0.75 eV. A zero can also be false where the real crystal has a lower symmetry."}, "values": {"band_gap_eV": 0.0, "band_gap_with_spin_orbit_eV": 0.0}, "structure": {"cell": {"a": 6.571, "b": 3.874, "c": 7.593, "beta": 89.9}, "sites": [["Hf", "1a", 0, 0, 0], ["Hf", "1b", 0.4273, 0.5, 0.4912], ["Zr", "1a", 0.5048, 0, 0.8716], ["Ni", "1b", 0.3335, 0.5, 0.1267], ["Pd", "1a", 0.118, 0, 0.6134], ["Pd", "1a", 0.5909, 0, 0.2435], ["Pd", "1b", 0.8202, 0.5, 0.7396], ["As", "1a", 0.2001, 0, 0.2933], ["As", "1a", 0.7147, 0, 0.5528], ["As", "1b", 0.2189, 0.5, 0.8222], ["As", "1b", 0.7232, 0.5, 0.0658]], "relaxed_in": "r²SCAN", "starting_structure": "a calculated one from the Open Quantum Materials Database"}, "ground_state": {"method": "r²SCAN", "program": "dft", "energy_above_hull_meV_per_atom": 18, "band_gap_eV": 0.0, "band_gap_with_spin_orbit_eV": 0.0, "magnetic_order": "none"}, "notes_on_the_results": {"notes": ["The valence and conduction bands overlap, by at least 0.52 eV.", "When HSE06 is made self-consistent with spin–orbit coupling, any gap is still under 0.05 eV."]}, "run_times": {"this_property": ["HSE06 single point with band energies (11 atoms, 72 k-points, bands at 13 k-points): 69 s on 16 vCPUs (AMD EPYC).", "HSE06+SOC single point with band energies (11 atoms, 72 k-points, bands at 3 k-points): 5.2 min on 32 vCPUs (AMD EPYC).", "Together these used 3.1 vCPU-hours."]}}